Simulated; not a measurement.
{"formula": "BaTi2O5", "space_group": "C2/m", "property": "quasiparticle band gap", "method": {"name": "G₀W₀ from r²SCAN with the DFT code's correction for the incomplete basis, without phonons or spin–orbit coupling, but for the values that name the coupling", "program": "The DFT code, with the basis correction from", "known_error": "In our tests on 28 compounds of Ti, V or Cr, G₀W₀ from r²SCAN with the basis correction and the self-energy's diagonal alone missed 9 measured band gaps by 0.3 eV on average (by 6% in the median) and by 0.9 at worst, and was too wide in 7 and too narrow in 2. It lay from 0.27 eV below to 2.61 eV above the 19 measured optical gaps, which excitons can lower, and differed from them by 32% in the median. Spin–orbit coupling was included in 24 of those tests."}, "notes": ["For the gap with spin–orbit coupling, each band edge is moved as the coupling moves it in r²SCAN.", "Excitons absorb light below this gap: by some tens of meV in a covalent semiconductor, by up to several tenths of an eV in an oxide, and by 1 to 4 eV where molecular ions or separate groups, such as NO₂⁻ or VO₄³⁻, hold them.", "Coordinates of k are in the reciprocal axes of the conventional cell.", "The remaining notes are on the crystal's structure and ground state.", "A measured crystal that otherwise matches it is reported with a distortion to a lower symmetry, which the calculated one lacks.", "A real form can lie above another if it is made at high pressure or temperature. DFT can also misrank two forms, as r²SCAN puts rutile above anatase, and hcp Co above bcc."], "caution": "The crystal's structure or ground state is in some doubt; see the notes after the results.", "structure": {"cell": {"a": 16.938, "b": 3.885, "c": 9.525, "beta": 103.04}, "sites": [["Ba", "2a", 0, 0, 0], ["Ba", "4i", 0.1311, 0, 0.4843], ["Ti", "4i", 0.2945, 0, 0.1267], ["Ti", "4i", 0.3331, 0, 0.8031], ["Ti", "4i", 0.4617, 0, 0.2907], ["O", "2d", 0, 0.5, 0.5], ["O", "4i", 0.0344, 0, 0.7085], ["O", "4i", 0.1756, 0, 0.1619], ["O", "4i", 0.2353, 0, 0.8996], ["O", "4i", 0.2887, 0, 0.6221], ["O", "4i", 0.3479, 0, 0.3133], ["O", "4i", 0.3923, 0, 0.0747], ["O", "4i", 0.4417, 0, 0.7882]], "relaxed_in": "r²SCAN", "starting_structure": "a calculated one from the Materials Project"}, "values": {"band_gap_eV": 3.47, "gap_type": "indirect", "valence_top_at": "zone-boundary point k = (0.5, 0.5, −0.5)", "conduction_bottom_at": "zone-boundary point k = (1, 0, −0.5)", "least_direct_gap_eV": 4.05, "least_direct_gap_at": "zone-boundary point k = (1, 0, −0.5)", "numerical_error_eV": 0.25, "quasiparticle_weight_at_valence_top": 0.73, "quasiparticle_weight_at_conduction_bottom": 0.75, "gap_between_the_same_states_in_r²SCAN_eV": 2.29, "gap_between_the_same_states_with_bare_exchange_eV": 14.3, "band_gap_with_spin_orbit_eV": 3.47, "least_direct_gap_with_spin_orbit_eV": 4.05}, "measured": ["Measured on BaTi2O5 (C2): band gap 3.4 eV (single crystal, optical absorption edge)."], "ground_state": {"method": "r²SCAN", "program": "dft", "energy_above_hull_meV_per_atom": 8, "band_gap_eV": 2.29, "magnetic_order": "none"}, "notes_on_the_results": {"notes": ["On 24 k-points, with the screening and the empty bands cut off at 100 eV, G₀W₀'s gap is an unconverged 3.55 eV between the final edge states. Extrapolating the mesh, from 10 and 24 points, changes that by −0.01 eV. The DFT code's own correction for the incomplete basis, taken from two further runs on that finer mesh, one without it and one with it and with the program's own choice of bands and screening cutoff, changes it by −0.07 eV. The numerical error is about ±0.25 eV, mostly from the basis. The basis's share of that error isn't measured for this crystal, but is taken as 40% of the correction, and at least 0.25 eV.", "The compact d levels of Ti converge very slowly with the basis in GW, so where they form a band edge, the gap rests on the DFT code's correction for that basis, and may be off by a few tenths of an eV. Its accuracy isn't established for Ti, where the error may be larger.", "Spin–orbit coupling changes r²SCAN's gap by under 0.02 eV.", "As is usual, this G₀W₀ takes only the self-energy's diagonal, and linearises the quasiparticle equation. The weights Z are from the runs without the basis correction.", "The DFT code gives the quasiparticle levels and their correction for the basis, and our own scripts extrapolate them in k-points and interpolate them onto a denser mesh of k-points.", "The remaining notes are on the crystal's structure and ground state.", "Another structure of this formula, one from the Materials Project in space group Pnma, lies 6 meV per atom below the crystal."]}, "run_times": {"this_property": ["G₀W₀@r²SCAN quasiparticle energies with their ground state (24 atoms, 10 k-points, 789 bands, 100 eV screening cutoff): 87 s on 4 vCPUs (AMD EPYC).", "G₀W₀@r²SCAN quasiparticle energies with their ground state (24 atoms, 24 k-points, 789 bands, 100 eV screening cutoff): 66 s on 16 vCPUs (AMD EPYC).", "r²SCAN single point with band energies (24 atoms, 36 k-points, bands at 10 k-points): 20 s on 4 vCPUs (AMD EPYC).", "G₀W₀@r²SCAN quasiparticle energies without the basis correction, with their ground state (24 atoms, 24 k-points, 789 bands, 100 eV screening cutoff): 23 min on 4 vCPUs (Intel Xeon).", "G₀W₀@r²SCAN quasiparticle energies with the basis correction, with their ground state (24 atoms, 24 k-points, 550 bands, 100 eV screening cutoff): 29 min on 4 vCPUs (Intel Xeon).", "r²SCAN+SOC single point with band energies (24 atoms, 36 k-points, with a search for the band edges over many further k-points): 35 s on 16 vCPUs (AMD EPYC).", "Together these used 4.1 vCPU-hours."]}}